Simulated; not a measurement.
{"formula": "MnCo3P4", "space_group": "Pm", "property": "magnetic ground state among collinear orders", "method": {"name": "r²SCAN", "program": "dft", "known_error": "On metals of V to Ni other than oxides and halides in our tests, it told rightly whether a magnet has a net moment or is an antiferromagnet in 82 of 96, made strong magnets' net moments 14% too large on average, and gave moments to 13 of 22 that have no magnetic order. Its competing phases and elements may have used one too. Put on one zero, their energies agreed within 0.13 meV per atom in nine of ten, but about one magnetic run in fifty ended in another state."}, "notes": ["The moments are spins alone, and a site's is that within a sphere whose radius is about 0.4 of its atom's shortest bond.", "A label such as Co1 counts that element's sites, in the structure's order.", "Moments that are too large can reverse the polarisation's sign, as they do in iron.", "r²SCAN puts the magnetic metals Cr, Fe and Co too low in energy beside many of their compounds, so one that has been made can seem unstable, most of all where that element is among its competing phases.", "In our tests r²SCAN made most magnetic metals' net moments too large, a few by over half. A weak moment can be several times too large, and even a large one may not be real."], "caution": "Some of these results are doubtful; see the notes after them.", "values": {"magnetic_order": "ferromagnetic", "kind_of_order_is_decided_in_this_method": false, "net_moment_μB_per_formula_unit": 0.53, "magnetisation_T": 0.068, "site_moments_μB": {"Mn": 1.04, "Co1": -0.13, "Co2": -0.16, "Co3": -0.19}, "spin_polarisation_at_fermi_level_percent": -10, "list_of_orders": [{"order": "parallel spins", "energy_meV_per_magnetic_atom": 0}, {"order": "spins opposed in none of the Mn–Mn pairs at 3.23 Å, all at 5.03 Å and all at 5.60 Å", "energy_meV_per_magnetic_atom": 0.3}, {"order": "spins opposed in none of the Mn–Mn pairs at 3.23 Å, all at 5.03 Å and none at 5.60 Å", "energy_meV_per_magnetic_atom": 2.2}, {"order": "spins opposed in none of the Mn–Mn pairs at 3.23 Å, none at 5.03 Å and all at 5.60 Å", "energy_meV_per_magnetic_atom": 3.7}, {"order": "spins opposed in all of the Mn–Mn pairs at 3.23 Å, none at 5.03 Å and none at 5.60 Å", "energy_meV_per_magnetic_atom": 127}]}, "structure": {"cell": {"a": 5.026, "b": 3.226, "c": 5.595, "beta": 90.16}, "sites": [["Mn", "1a", 0, 0, 0], ["Co", "1a", 0.4985, 0, 0.1057], ["Co", "1b", 0.5009, 0.5, 0.5093], ["Co", "1b", 1.0017, 0.5, 0.6008], ["P", "1a", 0.1853, 0, 0.3807], ["P", "1a", 0.6929, 0, 0.725], ["P", "1b", 0.3055, 0.5, 0.8849], ["P", "1b", 0.8064, 0.5, 0.2275]], "relaxed_in": "r²SCAN", "starting_structure": "a calculated one from the Open Quantum Materials Database"}, "ground_state": {"method": "r²SCAN", "program": "dft", "energy_above_hull_meV_per_atom": 32}, "notes_on_the_results": {"notes": ["By their coarse meshes of k-points, the list's energies can be several meV off.", "The polarisation is averaged over about 0.1 eV, and is negative since it favours the minority spin.", "The magnetic order is undecided, since the lowest states are too close to rank with confidence. One of them has opposed spins and no net moment, and the values are for another.", "This is the lowest state found from 15 collinear starts. The list's distances and energies, per Mn, are from rougher runs with fewer k-points, on the structure relaxed from parallel spins. With the two compared states relaxed and with the full k-points, the best other state lies 1.6 meV per Mn higher. The list leaves out further states, from +51 up."]}}